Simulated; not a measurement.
{"formula": "C14H15NO4", "space_group": "C2/c", "property": "Bader charges", "method": {"name": "r²SCAN+rVV10, with Bader's analysis of the density", "program": "our DFT code", "known_error": "In our tests on over 100 crystals, our DFT code's and VASP's mean charges of an element differed by 0.01 e in the median, and by about 0.3 e at most, in perchlorates, where our DFT code's match a calculation with all the electrons."}, "notes": ["Sites are numbered by element in the order of the structure's list, and are given only where an element's atoms differ by 0.05 e or more.", "A Bader charge is not an oxidation state: in a salt it's usually smaller, and in an alloy it also counts how the atoms share the space.", "Our own script averages the atoms' charges, and gives any maximum of the density on a bond between two like atoms of a non-metal or metalloid to those atoms.", "The remaining notes are on the crystal's structure and ground state.", "In a crystal of molecules, the gap in r²SCAN+rVV10 was typically 35 to 45% narrower than by G₀W₀ in our tests."], "values": {"mean_charges_e": {"C": 0.21, "H": 0.22, "O": -1.27, "N": -1.2}, "charges_of_unlike_sites_e": {"C1": 1.68, "C2": -0.02, "C3": -0.03, "C4": -0.04, "C5": -0.04, "C6": -0.03, "C7": -0.05, "H1": 0.65, "H2": 0.5, "H3": 0.52, "H4": 0.11, "H5": 0.08, "H6": 0.04, "H7": 0.04, "H8": 0.04}, "mean_basin_volumes_Å3": {"C": 10.1, "H": 5.0, "O": 17.1, "N": 16.1}}, "structure": {"cell": {"a": 28.912, "b": 3.709, "c": 11.313, "beta": 94.11}, "sites": [["C", "8f", 0.0689, 0.1186, 0.4877], ["C", "8f", 0.1159, 0.1931, 0.5444], ["C", "8f", 0.1279, 0.1105, 0.6629], ["C", "8f", 0.1488, 0.3463, 0.4749], ["C", "8f", 0.1728, 0.1758, 0.7103], ["C", "8f", 0.1933, 0.4141, 0.5229], ["C", "8f", 0.2055, 0.3269, 0.6407], ["H", "4a", 0, 0, 0], ["H", "8f", 0.0176, 0.2513, 0.6938], ["H", "8f", 0.0232, 0.4289, 0.3002], ["H", "8f", 0.1026, -0.0084, 0.7175], ["H", "8f", 0.1385, 0.4118, 0.3835], ["H", "8f", 0.1822, 0.1058, 0.802], ["H", "8f", 0.2187, 0.4651, 0.9689], ["H", "8f", 0.2405, 0.377, 0.6784], ["O", "8f", 0.0371, 0.0222, 0.5566], ["O", "8f", 0.0615, 0.1476, 0.3787], ["N", "4e", 0, 0.5901, 0.25]], "relaxed_in": "r²SCAN+rVV10", "starting_structure": "a measured one from the Crystallography Open Database"}, "ground_state": {"method": "r²SCAN+rVV10", "program": "our DFT code", "energy_above_hull_meV_per_atom": 131, "magnetic_order": "none"}, "notes_on_the_results": {"notes": ["The remaining notes are on the crystal's structure and ground state.", "Its volume ends 6% smaller than in the measured structure from which it began. The calculation leaves out thermal and zero-point expansion."]}, "run_times": {"this_property": ["Our DFT code, r²SCAN+rVV10 single point with Bader charges (68 atoms, 80 k-points): 16 s on 16 vCPUs (AMD EPYC)."]}}